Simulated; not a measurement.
{"material": "amorphous SiO₂/largely crystalline HfO₂ with an oxide layer of 75% Al and 25% Sc", "family": "dipole layers between amorphous silica and largely crystalline hafnia", "design": {"dopant": "Sc", "codopant": "Al", "share": 75}, "added_cations_1e14_per_cm2": {"Al": 5.44, "Sc": 1.81}, "method": "Learned potentials made this structure. NEP89 quenched the two films, and PET-MAD relaxed them, and then, with every mass set to 25 u, melted the middle of the stack at 5000 K, held it at 3200 K for 4.5 ps, cooled it to 1400 K in 9 ps and then to 100 K, and relaxed it. r²SCAN at 500 eV (PAW, Γ point, dipole correction) then relaxed it for up to 12 steps, towards 0.12 eV/Å. Atoms tagged 0 stayed where the potentials put them, and those tagged 2 moved as one body. The undoped stacks' and crystalline oxides' values were calculated beforehand in the DFT code, with the same PAW files. A threshold shift is the vacuum step of a blank, which is the same stack with a layer of HfO₂, less this stack's.", "check_against_measurements": "This method missed its check: for six elements, differences between mean shifts were 0.32 V off, where 0.25 was allowed and predicting no change gives 0.44. That supports a large change's direction, and not its size. The other quantities are unchecked. Measured with Al alone, in other stacks: +40 mV for each 10¹⁴/cm² (Suarez-Segovia et al., IEEE Electron Device Letters), and +0.12 V for 0.56 nm of its oxide (Zheng et al., IEEE Transactions on Electron Devices, 2022). Measured with Sc alone, in other stacks: −0.05 V for a whole film of its oxide, with fixed charge taken out (Adachi et al., ECS Transactions 11(4), 157, 2007).", "limits": "There is no silicon channel, gate metal or fixed charge, and the layer was put at the interface by hand. The potentials have no explicit long-range electrostatics. PET-MAD's energies favour large dipoles more than r²SCAN's do, so it probably exaggerates differences between layers. The slab's free faces can set its gap. The melt's height is fixed by an assumed volume for each oxide, which the added thickness mostly repeats.", "note": "This is one small glass. Its step scatters from glass to glass by 0.6 to 1.2 V, depending on the layer, so only the mean of many is a prediction. A state's shares are as the DFT code divides it among the atoms, and another division would give other shares.", "zero_of_the_shifts": "The blank only adds HfO₂ to HfO₂, which should shift nothing, yet its vacuum step lies 0.26 ± 0.05 V from that of the stack with no layer, for an unknown cause. So the zero of these shifts is unsure by about that much, and those from the blank were mostly more negative than the measured ones.", "threshold_shift_of_all_cells_V": {"mean": 0.098, "standard_error": 0.076, "cells": 128, "mean_from_the_stack_with_no_layer": 0.363}, "r2SCAN": {"vacuum_step_hafnia_less_silica_eV": -1.982, "slab_gap_eV": 3.89, "highest_filled_state_shares": {"Si": 0.02, "O": 0.96, "Hf": 0.0, "Sc": 0.0, "Al": 0.01}, "lowest_empty_state_shares": {"Si": 0.0, "O": 0.42, "Hf": 0.57, "Sc": 0.0, "Al": 0.01}, "threshold_shift_V": 0.065, "largest_force_left_eV_per_angstrom": 0.114, "dopants": {"Al": {"effective_coordination_number": 3.95, "oxygen_bond_angstrom": 1.774, "share_of_its_oxygens_on_Si": 0.7, "share_of_its_oxygens_on_Hf": 0.3}, "Sc": {"effective_coordination_number": 3.86, "oxygen_bond_angstrom": 2.01, "share_of_its_oxygens_on_Si": 0.71, "share_of_its_oxygens_on_Hf": 0.29}}, "Si_O_Si_bridges": 38, "oxygens_on_one_Si": 20, "O_O_bonds": 0}, "structure_from_the_learned_potentials": {"cell_angstrom": [10.5, 10.5, 28.0], "elements": "Si Si O O Si O Si O O O O O Si O O O Si O O O O Si O O Si O O O O O Si O O O O O O Si O O Si O O O Si O O O O O O Si O Si O O O Si O Si Si O Si Si Si Si Si O Si O Si O O O O Hf O Hf O O Hf O O Hf Hf Hf O Hf Hf O Hf O O O O O O O O Hf Hf O O O Hf Hf O Hf O O O O O Hf O O Hf Hf O O O Hf O O O O O Hf O O O Hf Hf O O O O Hf Hf Hf O O O O Sc O Al O Al Al O Al O O Al O O O O O Al O Sc O", "tags": "11101100101010010100111100111001100011101110011100100000011110100000011022212222111112112111122221212221221222112112221111211121112221221121212111111111111111111111", "positions_angstrom": [[9.409, 6.702, 11.266], [4.496, 10.148, 14.824], [9.363, 7.484, 9.819], [8.092, 8.083, 7.478], [0.214, 2.766, 8.793], [8.681, 7.445, 12.48], [3.524, 4.917, 7.503], [3.116, 3.634, 6.558], [1.621, 9.81, 9.699], [4.098, 6.416, 5.011], [5.406, 1.82, 11.53], [0.769, 2.7, 5.582], [0.427, 0.126, 10.498], [2.774, 8.664, 5.981], [2.64, 6.227, 7.144], [7.757, 1.491, 9.329], [5.498, 5.743, 5.643], [0.74, 4.046, 9.633], [1.29, 6.825, 5.055], [4.812, 10.078, 5.575], [3.956, 8.199, 9.756], [2.302, 3.9, 10.179], [2.503, 7.021, 16.201], [4.053, 0.073, 10.572], [6.309, 0.128, 5.769], [5.06, 5.32, 7.15], [6.016, 6.549, 10.22], [2.295, 4.395, 11.674], [3.28, 4.638, 9.08], [6.863, 2.955, 7.212], [2.055, 2.389, 6.538], [5.1, 1.918, 8.876], [0.45, 6.465, 11.582], [10.346, 6.828, 7.396], [1.585, 2.335, 8.096], [8.13, 5.674, 8.49], [2.94, 2.392, 10.335], [8.142, 0.526, 10.628], [6.895, 10.073, 10.892], [6.619, 6.899, 5.587], [0.774, 10.191, 13.577], [0.061, 1.588, 9.872], [8.389, 5.398, 11.041], [3.594, 10.123, 8.01], [2.75, 7.057, 5.75], [1.919, 6.325, 13.871], [6.541, 3.994, 10.032], [7.631, 4.458, 15.856], [6.418, 1.572, 5.01], [9.166, 7.465, 5.155], [8.33, 1.615, 11.829], [3.431, 10.082, 6.404], [10.021, 4.987, 5.645], [7.791, 7.989, 5.87], [2.642, 0.963, 6.04], [6.151, 4.342, 5.036], [6.517, 0.387, 7.354], [4.764, 7.345, 10.909], [9.425, 10.034, 10.424], [3.22, 9.601, 9.482], [4.38, 1.728, 10.293], [9.66, 3.036, 7.565], [7.21, 5.427, 9.864], [9.029, 7.041, 8.317], [10.364, 6.546, 5.785], [6.956, 3.012, 5.579], [6.589, 1.735, 8.24], [8.534, 3.008, 5.183], [9.867, 3.431, 5.99], [0.872, 1.082, 14.412], [6.377, 4.643, 14.802], [7.341, 9.453, 5.317], [5.984, 7.436, 22.984], [8.376, 9.185, 20.977], [3.176, 0.435, 22.931], [0.947, 5.48, 15.481], [5.655, 2.186, 21.173], [9.793, 0.432, 21.462], [5.983, 0.436, 22.984], [3.127, 9.187, 20.974], [9.344, 7.478, 17.325], [6.12, 6.114, 14.155], [0.28, 1.995, 17.246], [1.309, 2.408, 19.09], [9.422, 0.394, 17.447], [7.128, 9.185, 22.561], [0.197, 5.802, 17.339], [6.59, 2.276, 19.153], [4.542, 7.436, 21.457], [2.432, 4.065, 15.939], [1.31, 9.044, 19.115], [0.495, 0.469, 19.334], [0.048, 3.709, 15.044], [5.655, 5.685, 21.172], [3.126, 2.187, 20.975], [0.734, 0.432, 22.987], [3.126, 5.689, 20.975], [8.325, 1.062, 15.739], [8.424, 3.937, 22.936], [6.363, 5.668, 18.994], [1.88, 5.683, 22.562], [5.983, 3.937, 22.986], [0.404, 9.184, 21.174], [9.745, 6.997, 15.302], [7.129, 5.685, 22.562], [1.879, 2.184, 22.562], [4.924, 3.908, 19.33], [7.128, 2.185, 22.562], [0.734, 3.934, 22.99], [3.175, 3.936, 22.93], [0.215, 9.188, 17.478], [2.289, 7.193, 18.968], [8.376, 2.187, 20.978], [3.8, 7.448, 17.785], [7.727, 6.744, 18.078], [3.176, 7.436, 22.933], [9.792, 7.433, 21.462], [4.543, 3.937, 21.458], [8.32, 9.224, 16.839], [8.041, 0.982, 18.618], [4.948, 5.748, 17.435], [1.039, 5.577, 19.118], [0.404, 5.684, 21.175], [5.502, 2.257, 17.395], [5.208, 0.115, 13.504], [5.014, 7.356, 19.371], [0.403, 2.184, 21.177], [1.616, 2.219, 15.772], [10.455, 3.847, 19.429], [10.307, 7.476, 19.337], [0.736, 7.434, 22.987], [1.88, 9.182, 22.561], [9.792, 3.933, 21.463], [3.136, 9.406, 17.969], [8.425, 7.436, 22.937], [8.425, 0.434, 22.935], [2.356, 4.196, 18.593], [4.321, 0.574, 17.557], [4.543, 0.437, 21.459], [4.17, 3.868, 17.262], [5.654, 9.186, 21.171], [4.999, 0.621, 19.379], [8.376, 5.688, 20.977], [4.387, 8.439, 14.698], [8.597, 3.029, 15.006], [5.635, 10.187, 16.088], [7.372, 10.026, 15.608], [3.604, 6.653, 11.749], [5.915, 7.77, 13.744], [2.677, 7.759, 14.603], [5.402, 8.364, 12.095], [2.021, 6.018, 12.124], [1.995, 9.188, 13.939], [7.442, 3.992, 18.93], [9.0, 8.058, 14.034], [2.814, 1.936, 17.629], [7.075, 3.626, 13.644], [9.877, 9.532, 13.977], [3.386, 0.602, 15.513], [5.034, 4.018, 15.43], [5.482, 10.284, 11.817], [0.924, 0.144, 12.021], [7.039, 3.061, 11.707], [7.296, 8.7, 14.412]]}, "structure_after_r2SCAN": {"cell_angstrom": [10.5, 10.5, 28.0], "elements": "Si Si O O Si O Si O O O O O Si O O O Si O O O O Si O O Si O O O O O Si O O O O O O Si O O Si O O O Si O O O O O O Si O Si O O O Si O Si Si O Si Si Si Si Si O Si O Si O O O O Hf O Hf O O Hf O O Hf Hf Hf O Hf Hf O Hf O O O O O O O O Hf Hf O O O Hf Hf O Hf O O O O O Hf O O Hf Hf O O O Hf O O O O O Hf O O O Hf Hf O O O O Hf Hf Hf O O O O Sc O Al O Al Al O Al O O Al O O O O O Al O Sc O", "tags": "11101100101010010100111100111001100011101110011100100000011110100000011022212222111112112111122221212221221222112112221111211121112221221121212111111111111111111111", "positions_angstrom": [[9.474, 6.846, 11.252], [4.515, 10.474, 14.824], [9.375, 7.573, 9.784], [8.092, 8.083, 7.478], [0.229, 2.826, 8.779], [8.821, 7.656, 12.466], [3.524, 4.917, 7.503], [3.116, 3.634, 6.558], [1.621, 9.899, 9.754], [4.098, 6.416, 5.011], [5.386, 1.925, 11.499], [0.769, 2.7, 5.582], [0.436, 0.253, 10.53], [2.774, 8.664, 5.981], [2.64, 6.227, 7.144], [7.748, 1.532, 9.343], [5.498, 5.743, 5.643], [0.753, 4.114, 9.609], [1.29, 6.825, 5.055], [4.812, 10.078, 5.575], [3.934, 8.272, 9.813], [2.295, 3.994, 10.197], [2.482, 7.395, 16.195], [4.051, 0.17, 10.552], [6.309, 0.128, 5.769], [5.06, 5.32, 7.15], [6.087, 6.711, 10.246], [2.281, 4.504, 11.695], [3.294, 4.679, 9.09], [6.863, 2.955, 7.212], [2.055, 2.389, 6.538], [5.096, 1.973, 8.86], [0.526, 6.589, 11.515], [10.346, 6.828, 7.396], [1.585, 2.335, 8.096], [8.13, 5.674, 8.49], [2.918, 2.479, 10.358], [8.153, 0.619, 10.672], [6.911, 10.162, 10.937], [6.619, 6.899, 5.587], [0.766, 10.521, 13.6], [0.023, 1.677, 9.871], [8.427, 5.556, 11.072], [3.594, 10.123, 8.01], [2.75, 7.057, 5.75], [1.937, 6.659, 13.836], [6.542, 4.13, 10.083], [7.675, 4.754, 15.79], [6.418, 1.572, 5.01], [9.166, 7.465, 5.155], [8.308, 1.74, 11.848], [3.431, 10.082, 6.404], [10.021, 4.987, 5.645], [7.791, 7.989, 5.87], [2.642, 0.963, 6.04], [6.151, 4.342, 5.036], [6.517, 0.387, 7.354], [4.81, 7.455, 10.939], [9.447, 10.126, 10.519], [3.21, 9.669, 9.496], [4.355, 1.822, 10.267], [9.66, 3.036, 7.565], [7.242, 5.544, 9.902], [9.029, 7.041, 8.317], [10.364, 6.546, 5.785], [6.956, 3.012, 5.579], [6.589, 1.735, 8.24], [8.534, 3.008, 5.183], [9.867, 3.431, 5.99], [0.842, 1.422, 14.419], [6.408, 4.951, 14.756], [7.341, 9.453, 5.317], [6.024, 7.916, 22.935], [8.416, 9.665, 20.928], [3.216, 0.915, 22.882], [0.927, 5.869, 15.455], [5.695, 2.666, 21.124], [9.833, 0.912, 21.413], [6.023, 0.916, 22.935], [3.166, 9.667, 20.926], [9.372, 7.904, 17.292], [6.189, 6.433, 14.138], [0.275, 2.438, 17.18], [1.284, 2.869, 19.005], [9.424, 0.822, 17.389], [7.167, 9.665, 22.512], [0.221, 6.226, 17.317], [6.597, 2.754, 19.101], [4.582, 7.916, 21.408], [2.431, 4.481, 15.918], [1.328, 9.511, 19.045], [0.46, 0.927, 19.29], [0.089, 4.082, 14.976], [5.695, 6.165, 21.123], [3.166, 2.667, 20.926], [0.774, 0.912, 22.938], [3.166, 6.169, 20.926], [8.334, 1.427, 15.666], [8.464, 4.417, 22.887], [6.358, 6.134, 18.945], [1.919, 6.163, 22.513], [6.023, 4.417, 22.937], [0.444, 9.664, 21.125], [9.75, 7.373, 15.288], [7.169, 6.165, 22.514], [1.919, 2.664, 22.513], [4.936, 4.381, 19.28], [7.168, 2.665, 22.514], [0.774, 4.414, 22.941], [3.214, 4.416, 22.881], [0.244, 9.634, 17.413], [2.318, 7.657, 18.913], [8.416, 2.667, 20.929], [3.823, 7.923, 17.722], [7.742, 7.175, 18.019], [3.216, 7.916, 22.884], [9.831, 7.913, 21.414], [4.583, 4.417, 21.409], [8.326, 9.636, 16.825], [8.057, 1.471, 18.545], [4.946, 6.199, 17.383], [1.076, 6.04, 19.08], [0.444, 6.164, 21.126], [5.509, 2.706, 17.35], [5.253, 0.326, 13.482], [5.027, 7.829, 19.316], [0.443, 2.664, 21.128], [1.629, 2.63, 15.704], [10.464, 4.321, 19.386], [10.328, 7.939, 19.29], [0.775, 7.914, 22.938], [1.92, 9.662, 22.512], [9.832, 4.413, 21.414], [3.143, 9.874, 17.93], [8.465, 7.916, 22.888], [8.465, 0.914, 22.886], [2.361, 4.632, 18.558], [4.348, 1.03, 17.507], [4.583, 0.917, 21.41], [4.167, 4.319, 17.202], [5.694, 9.666, 21.122], [5.009, 1.09, 19.334], [8.416, 6.168, 20.928], [4.391, 8.753, 14.748], [8.65, 3.352, 14.91], [5.66, 10.546, 16.073], [7.395, 10.378, 15.548], [3.713, 6.673, 11.78], [5.907, 8.077, 13.775], [2.671, 8.092, 14.594], [5.356, 8.544, 12.116], [2.082, 6.154, 12.12], [1.991, 9.534, 13.992], [7.45, 4.469, 18.925], [9.009, 8.378, 13.985], [2.812, 2.361, 17.562], [7.059, 3.895, 13.61], [9.856, 9.872, 13.973], [3.432, 0.992, 15.456], [5.033, 4.402, 15.383], [5.474, 10.445, 11.796], [0.967, 0.405, 12.038], [6.998, 3.172, 11.724], [7.31, 9.012, 14.385]]}, "run_times": ["melt and quench of 2 cells with the learned potential PET-MAD, 64 runs (164 atoms): 2,439 to 7,395 s each on 4 vCPUs (AMD EPYC, Intel Xeon).", "r²SCAN relaxation, 128 runs (164 atoms): 96 to 941 s each on 16 vCPUs (AMD EPYC, Intel Xeon).", "HSE06 single point, 4 runs (164 atoms): 360 to 808 s each on 16 vCPUs (AMD EPYC, Intel Xeon)."]}